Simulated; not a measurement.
{"formula": "Li2Mg6Au", "space_group": "P-3m1", "property": "plasma frequency and Fermi velocity", "method": {"name": "r²SCAN", "program": "The DFT code and BoltzTraP2 26.3.1", "known_error": "In our tests on 28 metals, its plasma frequencies missed the measured ones by 13% in the median and were mostly too high, most of all in the magnets Fe and FeSn, at 1.7 and 2.6 times the measured."}, "notes": ["BoltzTraP2 interpolated the bands from 348 irreducible k-points. The sums over the Fermi surface are at 300 K, without spin–orbit coupling. The plasma frequency is Drude's, unscreened. All electrons are taken to have one mean free path λ, which isn't calculated. Correlations that make electrons heavier are left out."], "values": {"plasma_frequency_eV": 6.32, "rms_fermi_velocity_1e5_m_per_s": 10.2, "resistivity_times_mean_free_path_1e-16_ohm_m2": 12.9, "lowest_plasma_frequency_eV": 5.94, "highest_plasma_frequency_eV": 6.5, "resistivity_times_mean_free_path_along_best_axis_1e-16_ohm_m2": 12.2, "resistivity_times_mean_free_path_along_worst_axis_1e-16_ohm_m2": 14.6}, "structure": {"cell": {"a": 4.796, "c": 8.835}, "sites": [["Li", "2d", "1/3", "2/3", 0.2188], ["Mg", "2c", 0, 0, 0.3128], ["Mg", "2d", "1/3", "2/3", 0.5501], ["Mg", "2d", "1/3", "2/3", 0.9031], ["Au", "1a", 0, 0, 0]], "relaxed_in": "r²SCAN", "starting_structure": "a calculated one from the Alexandria database"}, "ground_state": {"method": "r²SCAN", "program": "dft", "energy_above_hull_meV_per_atom": 20, "magnetic_order": "none"}, "notes_on_the_results": {"notes": ["The plasma frequency is 6.50 eV in the ab plane and 5.94 along c, with a root mean square of 6.32. On their own k-mesh, these sums have 0.29 states per eV and atom at the Fermi level.", "The resistivity times λ is 12.2 × 10⁻¹⁶ Ω m² in the ab plane and 14.6 along c, with a harmonic mean of 12.9."]}, "run_times": {"this_property": ["r²SCAN single point with band energies (9 atoms, 320 k-points, bands at 54 k-points): 15 s on 4 vCPUs (Intel Xeon).", "r²SCAN single point with band energies, 4 runs (9 atoms, 320 k-points): from 6 s (bands at 161 k-points) to 12 s (bands at 320 k-points) on 16 vCPUs (Intel Xeon), summing to 35 s.", "BoltzTraP2, band interpolation and Boltzmann transport, 3 runs (9 atoms, 7 bands): from 11 s (161 irreducible k-points) to 13 s (348 irreducible k-points) on 4 vCPUs (Intel Xeon), summing to 36 s.", "Together these used 13 vCPU-minutes."]}}